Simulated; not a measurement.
{"formula": "EuCu3Fe4O12", "space_group": "Im-3", "property": "Bader charges", "method": {"name": "r²SCAN+U (U = 3 eV on Cu and 2.5 eV on Fe), with Bader's analysis of the density", "program": "our DFT code", "known_error": "In our tests on over 100 crystals, our DFT code's and VASP's mean charges of an element differed by 0.01 e in the median, and by about 0.3 e at most, in perchlorates, where our DFT code's match a calculation with all the electrons."}, "notes": ["A Bader charge is not an oxidation state: in a salt it's usually smaller, and in an alloy it also counts how the atoms share the space.", "Our own script averages the atoms' charges, and gives any maximum of the density on a bond between two like atoms of a non-metal or metalloid to those atoms.", "The remaining notes are on the crystal's structure and ground state.", "The measured crystal that matches it was made under high pressure, and may be only metastable at normal pressure.", "r²SCAN puts Eu's filled 4f levels too high, which narrows the gap of a compound of divalent Eu or closes it, and its volume can be 5% too small. It also binds trivalent Eu too weakly, by about 0.6 eV for each Eu atom beyond its usual error, in our test against measurement.", "Beside the open 4f shell of trivalent Ce, Eu or Yb, the gap in r²SCAN+U usually opens at the 4f levels, and was 4 to 8 times too narrow in our tests on five oxides.", "r²SCAN+U can choose the wrong magnetic order, or give one to a crystal that really has none."], "caution": "The crystal's structure or ground state is in some doubt; see the notes after the results.", "values": {"mean_charges_e": {"Eu": 2.07, "Cu": 1.28, "Fe": 1.93, "O": -1.13}, "mean_basin_volumes_Å3": {"Eu": 13.9, "Cu": 9.1, "Fe": 7.3, "O": 11.0}}, "structure": {"cell": {"a": 7.389}, "sites": [["Eu", "2a", 0, 0, 0], ["Cu", "6b", 0, 0.5, 0.5], ["Fe", "8c", 0.25, 0.25, 0.25], ["O", "24g", 0, 0.1664, 0.31]], "relaxed_in": "r²SCAN+U (U = 3 eV on Cu and 2.5 eV on Fe)", "starting_structure": "a measured one from the Crystallography Open Database"}, "ground_state": {"method": "r²SCAN+U", "program": "our DFT code", "energy_above_hull_meV_per_atom": 32, "magnetic_order": "antiferromagnetic", "kind_of_order_is_decided_in_this_method": false}, "notes_on_the_results": {"notes": ["The remaining notes are on the crystal's structure and ground state.", "Its Eu has a moment of about 6 μB, which marks it as trivalent, or nearly so. The real trivalent ion has no moment in its ground state, since its orbital moment, which is left out here, cancels its spin. r²SCAN+U also puts its one empty majority-spin 4f level at or just above the Fermi level, which closes any real gap or makes it far too narrow.", "The magnetic order is undecided, since the states that were compared may fill their orbitals differently.", "A distortion to a lower symmetry shifts atoms by up to 0.02 Å, which is averaged out in the structure that is given."]}, "run_times": {"this_property": ["Our DFT code, r²SCAN+U single point with Bader charges (40 atoms, 108 k-points, spin-polarised): 2.7 min on 16 vCPUs (AMD EPYC)."]}}